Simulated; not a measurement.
{"formula": "VMnFe4Si2", "space_group": "R-3m", "property": "orbital make-up of the electronic states", "method": {"name": "r²SCAN, with Löwdin's projections of the states", "program": "our DFT code", "known_error": "In our tests on 61 crystals, our DFT code and VASP agreed within 0.05 eV on a centre and 1 point on a share nine times in ten, but another choice of orbitals often changes a share by 10 to 60% of itself, and typically moves a centre by 0.1 eV, or by 0.3 for an early metal's d and 0.7 for a metal's p."}, "notes": ["Our DFT code projects the states on free atoms' orbitals, made orthogonal by Löwdin's method, and our own script averages over energy, so counts and shares are approximate.", "A shell's centre is the mean energy of the middle 80% of its filled states, over all its element's atoms, and its marks are the means around their 10% and 90% points. Its count includes its share of the bonds, so a formally empty shell has one too.", "Energies are from the Fermi level, and states are counted down to −12 eV, or −17 for V 3d and Si 3p. A shell may have gaps between its marks, so its centre is a mean and needn't be a level. Weight in a distant band can pull a mark far out, and the centre too.", "Densities of states are of both spins, and are converged to about 5%, except beside narrow peaks and in dips. Those at the Fermi level are averaged over about 0.1 eV, so beside a steep edge they take in its tail.", "The rest of the states lies in shells that aren't named, such as most elements' outer s, or in no orbital, as between the atoms. Most metals' empty p shells aren't projected on, so their neighbours' counts and shares take in part of that weight.", "The remaining notes are on the crystal's structure and ground state.", "r²SCAN puts the magnetic metals Cr, Fe and Co too low in energy beside many of their compounds, so one that has been made can seem unstable, most of all where that element is among its competing phases.", "r²SCAN can give a metal moments that are too large, or that the real one lacks, and can choose the wrong order."], "values": {"filled_shells": {"V 3d": {"electrons_per_atom": 3.9, "centre_eV": -3.27, "lower_mark_eV": -5.7, "upper_mark_eV": -2.0}, "Mn 3d": {"electrons_per_atom": 5.7, "centre_eV": -2.77, "lower_mark_eV": -5.2, "upper_mark_eV": -1.1}, "Fe 3d": {"electrons_per_atom": 7.1, "centre_eV": -2.3, "lower_mark_eV": -4.7, "upper_mark_eV": -0.9}, "Si 3p": {"electrons_per_atom": 3.1, "centre_eV": -5.01, "lower_mark_eV": -6.9, "upper_mark_eV": -2.5}}, "states_at_the_fermi_level_per_eV_per_atom": 0.33, "mean_states_per_eV_per_atom_in_ranges_from_the_fermi_level": {"−1.5 to 0 eV": 0.91, "−0.3 to 0 eV": 0.28, "0 to 0.3 eV": 0.52, "0 to 1.5 eV": 0.96}, "shares_at_the_fermi_level_percent": {"Fe 3d": 72, "Mn 3d": 14, "V 3d": 7, "Si 3p": 3, "the rest": 4}, "states_at_the_fermi_level_per_eV_per_atom_of_its_element": {"V 3d": 0.18, "Mn 3d": 0.37, "Fe 3d": 0.47, "Si 3p": 0.046}}, "structure": {"cell": {"a": 3.938, "c": 19.319}, "sites": [["V", "3a", 0, 0, 0], ["Mn", "3b", 0, 0, 0.5], ["Fe", "6c", 0, 0, 0.1216], ["Fe", "6c", 0, 0, 0.3731], ["Si", "6c", 0, 0, 0.2476]], "relaxed_in": "r²SCAN", "starting_structure": "a calculated one from the Materials Project"}, "ground_state": {"method": "r²SCAN", "program": "our DFT code", "energy_above_hull_meV_per_atom": 41, "magnetic_order": "ferrimagnetic"}, "notes_on_the_results": {"notes": ["Within 1.5 eV of the Fermi level the density of states, per eV and atom and averaged over about 0.1 eV, is highest (2.20) at −1.45 eV. It stays above half of that from −2.18 to −1.07 eV, which reaches beyond those 1.5 eV. Within 1.5 eV of the Fermi level it is lowest (0.26) at −0.25 eV."]}, "run_times": {"this_property": ["Our DFT code, r²SCAN single point with density of states (8 atoms, 11×11×11 k-mesh, 20×20×20 k-mesh for the density of states, spin-polarised): 55 s on 16 vCPUs (AMD EPYC)."]}}